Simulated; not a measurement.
{"series": "Ions by the loss of H from SiH₄₋ₙ(NMe2)ₙ, in the gas", "what_changes": "the number of H ligands that NMe2 replaces, n", "about": "These values are gathered from the members' own records, and the series may have further members that aren't given here. A pair of members is compared in the methods that have both. The methods disagree on it if two put it in opposite orders, each by more than any stated margin, and it's otherwise too close to tell if one is within that margin. Signs are counted likewise. A percentage is null where the mean size is within the margin. Agreement between methods doesn't show that they're right.", "quantities": [{"quantity": "the threshold at 0 K of dissociative attachment, with the electron on what is lost, in eV", "methods_and_checks": ["A threshold is the least energy that an electron has to bring for the parts at rest, with no barrier or resonance calculated, and a negative one means that the step gives out energy. Single points in PySCF, in a triple-zeta basis with diffuse functions (quadruple zeta for CCSD(T)), on ωB97X-D3(BJ) structures, with a shared spin–orbit shift and, unless the value is vertical, zero-point energy. A member may never have been made. Each ion has the lowest form that any start reached. Other isomers weren't searched for, and may lie lower. Thresholds of attachment aren't checked against measurements."], "members": [{"member": "e⁻ + SiH4 → SiH3 + H⁻", "ωB97M-V": 3.16, "PBE0-D3(BJ)": 3.12, "r²SCAN-D4": 3.03, "B2GP-PLYP-D3(BJ)": 3.31, "CCSD(T)": 3.17}, {"member": "e⁻ + SiH3(NMe2) → SiH2(NMe2) + H⁻", "ωB97M-V": 3.02, "PBE0-D3(BJ)": 2.97, "r²SCAN-D4": 2.88, "B2GP-PLYP-D3(BJ)": 3.17, "CCSD(T)": 3.06}, {"member": "e⁻ + SiH2(NMe2)2 → SiH(NMe2)2 + H⁻", "ωB97M-V": 3.19, "PBE0-D3(BJ)": 3.12, "r²SCAN-D4": 3.01, "B2GP-PLYP-D3(BJ)": 3.33, "CCSD(T)": 3.2}, {"member": "e⁻ + SiH(NMe2)3 → Si(NMe2)3 + H⁻", "ωB97M-V": 3.29, "PBE0-D3(BJ)": 3.2, "r²SCAN-D4": 3.08, "B2GP-PLYP-D3(BJ)": 3.41}], "agreement": {"margin": 0.05, "all methods": {"on_each_member's_sign": {"agree": 4, "disagree": 0}, "on_each_pair's_order": {"agree": 4, "disagree": 0, "too_close_to_tell": 2}}, "PBE0-D3(BJ) against ωB97M-V": {"on_each_member's_sign": {"agree": 4, "disagree": 0}, "on_each_pair's_order": {"agree": 5, "disagree": 0, "too_close_to_tell": 1}, "mean_difference": -0.0625, "mean_absolute_difference_as_percent_of_the_mean_size": 2.0, "mean_absolute_difference_in_changes_between_members_as_percent_of_their_mean_size": 20.2}, "r²SCAN-D4 against ωB97M-V": {"on_each_member's_sign": {"agree": 4, "disagree": 0}, "on_each_pair's_order": {"agree": 4, "disagree": 0, "too_close_to_tell": 2}, "mean_difference": -0.165, "mean_absolute_difference_as_percent_of_the_mean_size": 5.2, "mean_absolute_difference_in_changes_between_members_as_percent_of_their_mean_size": 33.3}, "B2GP-PLYP-D3(BJ) against ωB97M-V": {"on_each_member's_sign": {"agree": 4, "disagree": 0}, "on_each_pair's_order": {"agree": 5, "disagree": 0, "too_close_to_tell": 1}, "mean_difference": 0.14, "mean_absolute_difference_as_percent_of_the_mean_size": 4.4, "mean_absolute_difference_in_changes_between_members_as_percent_of_their_mean_size": 11.9}, "CCSD(T) against ωB97M-V": {"on_each_member's_sign": {"agree": 3, "disagree": 0}, "on_each_pair's_order": {"agree": 2, "disagree": 0, "too_close_to_tell": 1}, "mean_difference": 0.02, "mean_absolute_difference_as_percent_of_the_mean_size": 0.6, "mean_absolute_difference_in_changes_between_members_as_percent_of_their_mean_size": 17.6}}}, {"quantity": "the threshold at 0 K of dissociative ionisation, in eV", "methods_and_checks": ["A threshold is the least energy that an electron has to bring for the parts at rest, with no barrier or resonance calculated, and a negative one means that the step gives out energy. Single points in PySCF, in a triple-zeta basis with diffuse functions (quadruple zeta for CCSD(T)), on ωB97X-D3(BJ) structures, with a shared spin–orbit shift and, unless the value is vertical, zero-point energy. A member may never have been made. Each ion has the lowest form that any start reached. Other isomers weren't searched for, and may lie lower. The check that follows covers only the members that are marked as within it. On 16 measured thresholds of dissociative ionisation (of halomethanes, three hydrides and three carbonyls), ωB97M-V is off by a mean of 0.25 eV (2.1%), which passes the limit of 3% that was set beforehand, as do its trends."], "members": [{"member": "e⁻ + SiH4 → SiH3⁺ + H + 2 e⁻", "ωB97M-V": 11.89, "PBE0-D3(BJ)": 11.93, "r²SCAN-D4": 12.05, "B2GP-PLYP-D3(BJ)": 11.83, "CCSD(T)": 11.99}, {"member": "e⁻ + SiH3(NMe2) → SiH2(NMe2)⁺ + H + 2 e⁻", "ωB97M-V": 9.98, "PBE0-D3(BJ)": 9.94, "r²SCAN-D4": 9.97, "B2GP-PLYP-D3(BJ)": 9.87, "CCSD(T)": 10.01}, {"member": "e⁻ + SiH2(NMe2)2 → SiH(NMe2)2⁺ + H + 2 e⁻", "ωB97M-V": 9.28, "PBE0-D3(BJ)": 9.22, "r²SCAN-D4": 9.23, "B2GP-PLYP-D3(BJ)": 9.17, "CCSD(T)": 9.3}, {"member": "e⁻ + SiH(NMe2)3 → Si(NMe2)3⁺ + H + 2 e⁻", "ωB97M-V": 8.83, "PBE0-D3(BJ)": 8.77, "r²SCAN-D4": 8.77, "B2GP-PLYP-D3(BJ)": 8.72, "CCSD(T)": 8.84}], "agreement": {"margin": 0.05, "all methods": {"on_each_member's_sign": {"agree": 4, "disagree": 0}, "on_each_pair's_order": {"agree": 6, "disagree": 0}}, "PBE0-D3(BJ) against ωB97M-V": {"on_each_member's_sign": {"agree": 4, "disagree": 0}, "on_each_pair's_order": {"agree": 6, "disagree": 0}, "mean_difference": -0.03, "mean_absolute_difference_as_percent_of_the_mean_size": 0.5, "mean_absolute_difference_in_changes_between_members_as_percent_of_their_mean_size": 3.2}, "r²SCAN-D4 against ωB97M-V": {"on_each_member's_sign": {"agree": 4, "disagree": 0}, "on_each_pair's_order": {"agree": 6, "disagree": 0}, "mean_difference": 0.01, "mean_absolute_difference_as_percent_of_the_mean_size": 0.7, "mean_absolute_difference_in_changes_between_members_as_percent_of_their_mean_size": 7.1}, "B2GP-PLYP-D3(BJ) against ωB97M-V": {"on_each_member's_sign": {"agree": 4, "disagree": 0}, "on_each_pair's_order": {"agree": 6, "disagree": 0}, "mean_difference": -0.0975, "mean_absolute_difference_as_percent_of_the_mean_size": 1.0, "mean_absolute_difference_in_changes_between_members_as_percent_of_their_mean_size": 1.5}, "CCSD(T) against ωB97M-V": {"on_each_member's_sign": {"agree": 4, "disagree": 0}, "on_each_pair's_order": {"agree": 6, "disagree": 0}, "mean_difference": 0.04, "mean_absolute_difference_as_percent_of_the_mean_size": 0.4, "mean_absolute_difference_in_changes_between_members_as_percent_of_their_mean_size": 2.8}}}, {"quantity": "the threshold at 0 K of dissociative attachment, with the electron on what remains, in eV", "methods_and_checks": ["A threshold is the least energy that an electron has to bring for the parts at rest, with no barrier or resonance calculated, and a negative one means that the step gives out energy. Single points in PySCF, in a triple-zeta basis with diffuse functions (quadruple zeta for CCSD(T)), on ωB97X-D3(BJ) structures, with a shared spin–orbit shift and, unless the value is vertical, zero-point energy. A member may never have been made. Each ion has the lowest form that any start reached. Other isomers weren't searched for, and may lie lower. Thresholds of attachment aren't checked against measurements."], "members": [{"member": "e⁻ + SiH4 → SiH3⁻ + H", "ωB97M-V": 2.47, "PBE0-D3(BJ)": 2.39, "r²SCAN-D4": 2.44, "B2GP-PLYP-D3(BJ)": 2.57, "CCSD(T)": 2.52}, {"member": "e⁻ + SiH3(NMe2) → SiH2(NMe2)⁻ + H", "ωB97M-V": 2.62, "PBE0-D3(BJ)": 2.56, "r²SCAN-D4": 2.6, "B2GP-PLYP-D3(BJ)": 2.7, "CCSD(T)": 2.66}, {"member": "e⁻ + SiH2(NMe2)2 → SiH(NMe2)2⁻ + H", "ωB97M-V": 2.83, "PBE0-D3(BJ)": 2.78, "r²SCAN-D4": 2.82, "B2GP-PLYP-D3(BJ)": 2.91, "CCSD(T)": 2.86}, {"member": "e⁻ + SiH(NMe2)3 → Si(NMe2)3⁻ + H", "ωB97M-V": 2.93, "PBE0-D3(BJ)": 2.89, "r²SCAN-D4": 2.89, "B2GP-PLYP-D3(BJ)": 2.99, "CCSD(T)": 2.94}], "agreement": {"margin": 0.05, "all methods": {"on_each_member's_sign": {"agree": 4, "disagree": 0}, "on_each_pair's_order": {"agree": 6, "disagree": 0}}, "PBE0-D3(BJ) against ωB97M-V": {"on_each_member's_sign": {"agree": 4, "disagree": 0}, "on_each_pair's_order": {"agree": 6, "disagree": 0}, "mean_difference": -0.0575, "mean_absolute_difference_as_percent_of_the_mean_size": 2.1, "mean_absolute_difference_in_changes_between_members_as_percent_of_their_mean_size": 8.2}, "r²SCAN-D4 against ωB97M-V": {"on_each_member's_sign": {"agree": 4, "disagree": 0}, "on_each_pair's_order": {"agree": 6, "disagree": 0}, "mean_difference": -0.025, "mean_absolute_difference_as_percent_of_the_mean_size": 0.9, "mean_absolute_difference_in_changes_between_members_as_percent_of_their_mean_size": 6.3}, "B2GP-PLYP-D3(BJ) against ωB97M-V": {"on_each_member's_sign": {"agree": 4, "disagree": 0}, "on_each_pair's_order": {"agree": 6, "disagree": 0}, "mean_difference": 0.08, "mean_absolute_difference_as_percent_of_the_mean_size": 2.9, "mean_absolute_difference_in_changes_between_members_as_percent_of_their_mean_size": 7.5}, "CCSD(T) against ωB97M-V": {"on_each_member's_sign": {"agree": 4, "disagree": 0}, "on_each_pair's_order": {"agree": 6, "disagree": 0}, "mean_difference": 0.0325, "mean_absolute_difference_as_percent_of_the_mean_size": 1.2, "mean_absolute_difference_in_changes_between_members_as_percent_of_their_mean_size": 8.2}}}]}